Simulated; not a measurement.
{"formula": "VGaAl", "space_group": "Cmmm", "property": "Bader charges", "method": {"name": "r²SCAN, with Bader's analysis of the density", "program": "our DFT code", "known_error": "In our tests on over 100 crystals, our DFT code's and VASP's mean charges of an element differed by 0.01 e in the median, and by about 0.3 e at most, in perchlorates, where our DFT code's match a calculation with all the electrons."}, "notes": ["A Bader charge is not an oxidation state: in a salt it's usually smaller, and in an alloy it also counts how the atoms share the space.", "Our own script averages the atoms' charges, and gives any maximum of the density on a bond between two like atoms of a non-metal or metalloid to those atoms.", "Electrons between the atoms, as in an electride, count as an atom's unless the density has a maximum there."], "structure": {"cell": {"a": 5.333, "b": 12.847, "c": 2.684}, "sites": [["V", "4g", 0.2415, 0, 0], ["Ga", "4j", 0, 0.3532, 0.5], ["Al", "4j", 0, 0.1542, 0.5]], "relaxed_in": "r²SCAN", "starting_structure": "a calculated one from the Alexandria database"}, "values": {"mean_charges_e": {"V": 0.43, "Ga": -1.02, "Al": 0.59}, "mean_basin_volumes_Å3": {"V": 12.5, "Ga": 20.6, "Al": 12.9}}, "ground_state": {"method": "r²SCAN", "program": "our DFT code", "energy_above_hull_meV_per_atom": 94, "magnetic_order": "none"}, "run_times": {"this_property": ["Our DFT code, r²SCAN single point with Bader charges (6 atoms, 1,008 k-points): 35 s on 4 vCPUs (Intel Xeon)."]}}